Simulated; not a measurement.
{"formula": "Sc6SbAs2S3", "space_group": "C2/m", "property": "Bader charges", "method": {"name": "r²SCAN, with Bader's analysis of the density", "program": "our DFT code", "known_error": "In our tests on over 100 crystals, our DFT code's and VASP's mean charges of an element differed by 0.01 e in the median, and by about 0.3 e at most, in perchlorates, where our DFT code's match a calculation with all the electrons."}, "notes": ["Sites are numbered by element in the order of the structure's list, and are given only where an element's atoms differ by 0.05 e or more.", "A Bader charge is not an oxidation state: in a salt it's usually smaller, and in an alloy it also counts how the atoms share the space.", "Our own script averages the atoms' charges, and gives any maximum of the density on a bond between two like atoms of a non-metal or metalloid to those atoms.", "Electrons between the atoms, as in an electride, count as an atom's unless the density has a maximum there.", "The values leave out spin–orbit coupling."], "values": {"mean_charges_e": {"Sc": 1.64, "Sb": -1.55, "As": -1.79, "S": -1.57}, "charges_of_unlike_sites_e": {"S1": -1.61, "S2": -1.55}, "mean_basin_volumes_Å3": {"Sc": 11.2, "Sb": 33.8, "As": 29.5, "S": 26.4}}, "structure": {"cell": {"a": 16.702, "b": 3.821, "c": 7.686, "beta": 103.18}, "sites": [["Sc", "4i", 0.168, 0, 0.5833], ["Sc", "4i", 0.1739, 0, 0.0893], ["Sc", "4i", 0.5002, 0, 0.2725], ["Sb", "2a", 0, 0, 0], ["As", "4i", 0.3331, 0, 0.6661], ["S", "2c", 0, 0, 0.5], ["S", "4i", 0.3343, 0, 0.1677]], "relaxed_in": "r²SCAN", "starting_structure": "a calculated one from the Alexandria database"}, "ground_state": {"method": "r²SCAN", "program": "our DFT code", "energy_above_hull_meV_per_atom": 44, "magnetic_order": "none"}, "run_times": {"this_property": ["Our DFT code, r²SCAN single point with Bader charges (12 atoms, 450 k-points): 18 s on 16 vCPUs (AMD EPYC)."]}}